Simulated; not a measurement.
{"formula": "VSe2F5", "space_group": "P-1", "property": "magnetic ordering temperature, exchange couplings and magnons", "method": {"name": "r²SCAN+U+rVV10 (U = 1 eV on V) fit to collinear orders' energies, with a classical Monte Carlo", "program": "The DFT code and UppASD 6.0.2", "known_error": "On oxides and fluorides with a U it was mostly too low, and came within a quarter of the measured ordering temperature for 7 of 9 in our first test but only 1 of 11 in a second, where it gave 0.1 to 2 times the measured one, and it was far too high for a ferromagnetic iodide."}, "notes": ["These values belong to the calculated collinear order, which may well not be the real one, and another order would have others.", "The couplings are from the energies of collinear orders, with the relaxed crystal held. 20 runs were made, in cells of up to 32 atoms. The k-meshes have 40 to 84 points.", "The Curie–Weiss temperature is much rougher than an ordering temperature, and can have the wrong sign where couplings compete.", "With the same couplings, quantum spins S would have mean-field and Curie–Weiss temperatures (S + 1)/S times as large as these classical ones.", "With a U the couplings and magnons may still be too strong. Classical spins order too low, which can hide that in the temperature.", "The remaining notes are on the crystal's structure and ground state.", "The crystal's structure is within 0.1 Å of space group C2/m.", "In our tests on five chlorides and bromides, the gap in r²SCAN with a U was up to 1.5 eV too narrow. We have tested no fluoride, whose gap may be several eV too narrow.", "r²SCAN+U+rVV10 can choose the wrong magnetic order, or give one to a crystal that really has none.", "A U can give moments to a compound with one d electron that really has none, as it does the metal SrVO₃, and VO₂, whose ions really pair."], "caution": "Some of these results are doubtful; see the notes after them.", "values": {"neel_temperature_K": null}, "structure": {"cell": {"a": 3.729, "b": 5.662, "c": 6.331, "alpha": 91.44, "beta": 90.23, "gamma": 109.06}, "sites": [["V", "1a", 0, 0, 0], ["Se", "2i", 0.318, 0.6338, 0.5438], ["F", "1d", 0.5, 0, 0], ["F", "2i", 0.1595, 0.3214, 0.954], ["F", "2i", 0.0345, 0.0676, 0.293]], "relaxed_in": "r²SCAN+U+rVV10 (U = 1 eV on V)", "starting_structure": "a calculated one from the Alexandria database"}, "ground_state": {"method": "r²SCAN+U+rVV10", "program": "dft", "energy_above_hull_meV_per_atom": 81, "magnetic_order": "antiferromagnetic"}, "notes_on_the_results": {"notes": ["The fit is too poor for any of the figures below to be given as a value. Such a misfit comes from couplings of more than two spins, from orbitals that are filled differently in different orders, or from longer couplings than could be fitted.", "They are fitted to E = −Σ J e·e over pairs of unit vectors, so a positive J favours parallel spins. There are 7 couplings, out to 7.5 Å, which take in those of longer bonds. Of the couplings, 4 are too small to tell from none, and taken as none. The fit misses the energies by 2.8 meV per spin, where those energies span 42 meV per spin. The spins are V 1.1 μB, by the orders' net moments.", "The chief couplings in meV, each with the first atom's number of such neighbours and how their spins lie: V–V −14.5 (2 at 3.73 Å, opposed), −2.7 (2 at 5.67 Å, opposed), +3.9 (2 at 6.33 Å, opposed).", "All of one atom's couplings add up to: V +26.7 meV. In such a sum each counts as positive where it favours this order. In the model, parallel spins lie 27 meV per spin above this order, with the structure held.", "Cooled in UppASD, the model ends in another collinear order, 7.8 meV per spin below this order. That gain is 36.9% of the cooled state's energy. In that state the V–V pairs at 6.33 Å that are opposed in this order have a mean cosine of +1.00.", "In a classical Monte Carlo (UppASD) the cooled state orders at 101 K, against 164 K in mean field. That state isn't the collinear order that was calculated. The Curie–Weiss temperature is −103 K.", "The remaining notes are on the crystal's structure and ground state.", "The crystal's relaxation moved far from the starting structure."]}, "run_times": {"this_property": ["r²SCAN+U+rVV10 single point, 20 runs (spin-polarised): from 10 s (16 atoms, 80 k-points) to 40 s (32 atoms, 48 k-points) on 16 vCPUs (AMD EPYC), summing to 6.4 min.", "UppASD, classical Heisenberg Monte Carlo temperature scan with the model's ground state (2 spins and 6 couplings per cell, supercells of some thousands of spins): 20 s on 16 vCPUs (Intel Xeon).", "Together these used 1.8 vCPU-hours."]}}